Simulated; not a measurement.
{"formula": "RhPtBi2", "space_group": "Pm", "property": "Bader charges", "method": {"name": "r²SCAN, with Bader's analysis of the density", "program": "our DFT code", "known_error": "In our tests on over 100 crystals, our DFT code's and VASP's mean charges of an element differed by 0.01 e in the median, and by about 0.3 e at most, in perchlorates, where our DFT code's match a calculation with all the electrons."}, "notes": ["Sites are numbered by element in the order of the structure's list, and are given only where an element's atoms differ by 0.05 e or more.", "A Bader charge is not an oxidation state: in a salt it's usually smaller, and in an alloy it also counts how the atoms share the space.", "Our own script averages the atoms' charges, and gives any maximum of the density on a bond between two like atoms of a non-metal or metalloid to those atoms.", "Electrons between the atoms, as in an electride, count as an atom's unless the density has a maximum there.", "The values leave out spin–orbit coupling."], "caution": "The crystal's structure or ground state is in some doubt; see the notes after the results.", "structure": {"cell": {"a": 3.991, "b": 3.941, "c": 5.545, "beta": 104.32}, "sites": [["Rh", "1a", 0, 0, 0], ["Pt", "1b", 0.2957, 0.5, 0.3562], ["Bi", "1a", 0.8183, 0, 0.4727], ["Bi", "1b", 0.4909, 0.5, 0.8926]], "relaxed_in": "r²SCAN", "starting_structure": "a calculated one from the Alexandria database"}, "values": {"mean_charges_e": {"Rh": -0.4, "Pt": -0.77, "Bi": 0.59}, "charges_of_unlike_sites_e": {"Bi1": 0.63, "Bi2": 0.55}, "mean_basin_volumes_Å3": {"Rh": 18.7, "Pt": 21.5, "Bi": 22.1}}, "ground_state": {"method": "r²SCAN", "program": "our DFT code", "energy_above_hull_meV_per_atom": 97, "magnetic_order": "none"}, "notes_on_the_results": {"notes": ["The remaining notes are on the crystal's structure and ground state.", "The crystal's relaxation moved far from the starting structure.", "Another structure of this formula, one from OQMD in space group P-3m1, lies 91 meV per atom below the crystal."]}, "run_times": {"this_property": ["Our DFT code, r²SCAN single point with Bader charges (4 atoms, 2,520 k-points): 23 s on 16 vCPUs (Intel Xeon)."]}}